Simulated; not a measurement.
{"series": "Competing phases: rutile TiO₂ with n times 1 V for Ti and 1 N for O, in the lowest arrangement found, stress-free", "what_changes": "the share", "about": "These values are gathered from the members' own records, and the series may have further members that aren't given here. A pair of members is compared in the methods that have both. The methods disagree on it if two put it in opposite orders, each by more than any stated margin, and it's otherwise too close to tell if one is within that margin. Signs are counted likewise. A percentage is null where the mean size is within the margin. Agreement between methods doesn't show that they're right.", "quantities": [{"quantity": "the anatase phase's energy over the rutile one's, in meV per formula unit", "methods_and_checks": [{"for": ["n = 0"], "about": "DFT in VASP at 0 K, in small ordered cells, from structures that the learned potential PET-MAD proposed. Each functional has its own relaxations, but for HSE06, which is on the r²SCAN+rVV10 structures. Of the checks against measurements that bear on such cells, r²SCAN+rVV10 passed none and missed 1, as the members' records say. Every method here puts undoped anatase, brookite and α-PbO₂-type TiO₂ below rutile, though all three are measured to lie above it."}, {"for": ["n = 1 in 16 formula units, Ti₁₅VO₃₁N", "n = 1 in 8 formula units, Ti₇VO₁₅N", "n = 2 in 8 formula units, Ti₆V₂O₁₄N₂"], "about": "DFT in VASP at 0 K, in small ordered cells, from structures that the learned potential PET-MAD proposed. Each functional has its own relaxations, but for HSE06, which is on the r²SCAN+rVV10 structures. Of the checks against measurements that bear on such cells, r²SCAN+rVV10 passed none and missed 1, as the members' records say. A doped cell is one arrangement in one shape of cell, either of which can decide the sign of a change. Every method here puts undoped anatase, brookite and α-PbO₂-type TiO₂ below rutile, though all three are measured to lie above it."}], "members": [{"member": "n = 0", "r²SCAN+rVV10": -4.3, "PBEsol": -62.8, "LDA": -34.6, "HSE06": -91.3}, {"member": "n = 1 in 16 formula units, Ti₁₅VO₃₁N", "r²SCAN+rVV10": 0.2, "PBEsol": -56.1, "LDA": -29.3, "HSE06": -86.3}, {"member": "n = 1 in 8 formula units, Ti₇VO₁₅N", "r²SCAN+rVV10": 3.9, "PBEsol": -50.8, "LDA": -25.7, "HSE06": -75.5}, {"member": "n = 2 in 8 formula units, Ti₆V₂O₁₄N₂", "note": "As the cell repeats, its added V atoms form endless rows of sites under 4.7 Å apart.", "r²SCAN+rVV10": -23.9, "PBEsol": -73.7, "LDA": -50.0, "HSE06": -102.0}], "agreement": {"margin": 1.5, "all methods": {"on_each_member's_sign": {"agree": 2, "disagree": 1, "too_close_to_tell": 1}, "on_each_pair's_order": {"agree": 6, "disagree": 0}}, "PBEsol against r²SCAN+rVV10": {"on_each_member's_sign": {"agree": 2, "disagree": 1, "too_close_to_tell": 1}, "on_each_pair's_order": {"agree": 6, "disagree": 0}, "mean_difference": -54.8, "mean_absolute_difference_as_percent_of_the_mean_size": 678.9, "mean_absolute_difference_in_changes_between_members_as_percent_of_their_mean_size": 31.5}, "LDA against r²SCAN+rVV10": {"on_each_member's_sign": {"agree": 2, "disagree": 1, "too_close_to_tell": 1}, "on_each_pair's_order": {"agree": 6, "disagree": 0}, "mean_difference": -28.9, "mean_absolute_difference_as_percent_of_the_mean_size": 357.6, "mean_absolute_difference_in_changes_between_members_as_percent_of_their_mean_size": 14.4}, "HSE06 against r²SCAN+rVV10": {"on_each_member's_sign": {"agree": 2, "disagree": 1, "too_close_to_tell": 1}, "on_each_pair's_order": {"agree": 6, "disagree": 0}, "mean_difference": -82.8, "mean_absolute_difference_as_percent_of_the_mean_size": 1024.8, "mean_absolute_difference_in_changes_between_members_as_percent_of_their_mean_size": 38.5}}}, {"quantity": "the α-PbO₂-type phase's energy over the rutile one's, in meV per formula unit", "methods_and_checks": [{"for": ["n = 0"], "about": "DFT in VASP at 0 K, in small ordered cells, from structures that the learned potential PET-MAD proposed. Each functional has its own relaxations, but for HSE06, which is on the r²SCAN+rVV10 structures. Of the checks against measurements that bear on such cells, r²SCAN+rVV10 passed none and missed 1, as the members' records say. Every method here puts undoped anatase, brookite and α-PbO₂-type TiO₂ below rutile, though all three are measured to lie above it."}, {"for": ["n = 1 in 16 formula units, Ti₁₅VO₃₁N", "n = 1 in 8 formula units, Ti₇VO₁₅N", "n = 2 in 8 formula units, Ti₆V₂O₁₄N₂"], "about": "DFT in VASP at 0 K, in small ordered cells, from structures that the learned potential PET-MAD proposed. Each functional has its own relaxations, but for HSE06, which is on the r²SCAN+rVV10 structures. Of the checks against measurements that bear on such cells, r²SCAN+rVV10 passed none and missed 1, as the members' records say. A doped cell is one arrangement in one shape of cell, either of which can decide the sign of a change. Every method here puts undoped anatase, brookite and α-PbO₂-type TiO₂ below rutile, though all three are measured to lie above it."}], "members": [{"member": "n = 0", "r²SCAN+rVV10": -26.6, "PBEsol": -22.4, "LDA": -28.5, "HSE06": -6.2}, {"member": "n = 1 in 16 formula units, Ti₁₅VO₃₁N", "r²SCAN+rVV10": -22.8, "PBEsol": -17.0, "LDA": -25.3, "HSE06": -1.0}, {"member": "n = 1 in 8 formula units, Ti₇VO₁₅N", "r²SCAN+rVV10": -17.7, "PBEsol": -10.7, "LDA": -21.3, "HSE06": 9.7}, {"member": "n = 2 in 8 formula units, Ti₆V₂O₁₄N₂", "note": "As the cell repeats, its added V atoms form endless rows of sites under 4.7 Å apart.", "r²SCAN+rVV10": -13.1, "PBEsol": -2.9, "LDA": -18.3, "HSE06": 24.7}], "agreement": {"margin": 1.5, "all methods": {"on_each_member's_sign": {"agree": 1, "disagree": 2, "too_close_to_tell": 1}, "on_each_pair's_order": {"agree": 6, "disagree": 0}}, "PBEsol against r²SCAN+rVV10": {"on_each_member's_sign": {"agree": 4, "disagree": 0}, "on_each_pair's_order": {"agree": 6, "disagree": 0}, "mean_difference": 6.8, "mean_absolute_difference_as_percent_of_the_mean_size": 33.9, "mean_absolute_difference_in_changes_between_members_as_percent_of_their_mean_size": 42.1}, "LDA against r²SCAN+rVV10": {"on_each_member's_sign": {"agree": 4, "disagree": 0}, "on_each_pair's_order": {"agree": 6, "disagree": 0}, "mean_difference": -3.3, "mean_absolute_difference_as_percent_of_the_mean_size": 16.5, "mean_absolute_difference_in_changes_between_members_as_percent_of_their_mean_size": 24.1}, "HSE06 against r²SCAN+rVV10": {"on_each_member's_sign": {"agree": 1, "disagree": 2, "too_close_to_tell": 1}, "on_each_pair's_order": {"agree": 6, "disagree": 0}, "mean_difference": 26.9, "mean_absolute_difference_as_percent_of_the_mean_size": 133.9, "mean_absolute_difference_in_changes_between_members_as_percent_of_their_mean_size": 126.8}}}]}